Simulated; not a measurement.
{"formula": "Ba3Zn4Ga2", "space_group": "C2/m", "property": "orbital make-up of the electronic states", "method": {"name": "r²SCAN, with Löwdin's projections of the states", "program": "our DFT code", "known_error": "In our tests on 61 crystals, our DFT code and VASP agreed within 0.05 eV on a centre and 1 point on a share nine times in ten, but another choice of orbitals often changes a share by 10 to 60% of itself, and typically moves a centre by 0.1 eV, or by 0.3 for an early metal's d and 0.7 for a metal's p."}, "notes": ["Our DFT code projects the states on free atoms' orbitals, made orthogonal by Löwdin's method, and our own script averages over energy, so counts and shares are approximate.", "A shell's centre is the mean energy of the middle 80% of its filled states, over all its element's atoms, and its marks are the means around their 10% and 90% points. Its count includes its share of the bonds, so a formally empty shell has one too.", "In our tests against measurement (in arXiv:1505.05245 and arXiv:2007.11150), r²SCAN put the d states of Zn and Cd 1.6 to 3.2 eV too high.", "Energies are from the Fermi level, and states are counted down to −17 eV. A shell may have gaps between its marks, so its centre is a mean and needn't be a level. Weight in a distant band can pull a mark far out, and the centre too.", "Densities of states are of both spins, and are converged to about 5%, except beside narrow peaks and in dips. Those at the Fermi level are averaged over about 0.1 eV, so beside a steep edge they take in its tail.", "The rest of the states lies in shells that aren't named, such as most elements' outer s, or in no orbital, as between the atoms. Most metals' empty p shells aren't projected on, so their neighbours' counts and shares take in part of that weight.", "The empty d shell of Ba is projected on for the shares, and not for the counts.", "The d shell of Ba is wide enough to take in part of the neighbours' states, so its weight at the Fermi level can be too high.", "These states are calculated without spin–orbit coupling, which would split Ba 5p."], "values": {"filled_shells": {"Ba 5p": {"electrons_per_atom": 6.0, "centre_eV": -13.86, "lower_mark_eV": -14.1, "upper_mark_eV": -13.7}, "Zn 3d": {"electrons_per_atom": 10.0, "centre_eV": -7.29, "lower_mark_eV": -7.6, "upper_mark_eV": -7.0}, "Ga 4s": {"electrons_per_atom": 1.7, "centre_eV": -5.82, "lower_mark_eV": -7.7, "upper_mark_eV": -2.4}, "Ga 4p": {"electrons_per_atom": 3.5, "centre_eV": -1.43, "lower_mark_eV": -5.3, "upper_mark_eV": -0.2}}, "states_at_the_fermi_level_per_eV_per_atom": 0.8, "mean_states_per_eV_per_atom_in_ranges_from_the_fermi_level": {"−1.5 to 0 eV": 0.62, "−0.3 to 0 eV": 0.83, "0 to 0.3 eV": 0.84, "0 to 1.5 eV": 0.65}, "shares_at_the_fermi_level_percent": {"Ba 5d": 39, "Ga 4p": 35, "Ga 4s": 1, "Zn 3d": 1, "the rest": 24}, "states_at_the_fermi_level_per_eV_per_atom_of_its_element": {"Ba 5d": 0.95, "Zn 3d": 0.012, "Ga 4s": 0.03, "Ga 4p": 1.26}}, "structure": {"cell": {"a": 12.586, "b": 4.448, "c": 9.24, "beta": 94.78}, "sites": [["Ba", "2a", 0, 0, 0], ["Ba", "4i", 0.3356, 0, 0.3367], ["Zn", "4i", 0.0571, 0, 0.3854], ["Zn", "4i", 0.2792, 0, 0.939], ["Ga", "4i", 0.3892, 0, 0.7199]], "relaxed_in": "r²SCAN", "starting_structure": "a calculated one from the Alexandria database"}, "ground_state": {"method": "r²SCAN", "program": "our DFT code", "energy_above_hull_meV_per_atom": 53, "magnetic_order": "none"}, "notes_on_the_results": {"notes": ["Within 1.5 eV of the Fermi level the density of states, per eV and atom and averaged over about 0.1 eV, is highest (0.97) at −0.30 eV. It stays above half of that from −1.13 to +1.28 eV. Within 1.5 eV of the Fermi level it is lowest (0.25) at the lower end of that range."]}, "run_times": {"this_property": ["Our DFT code, r²SCAN single point with density of states, 2 runs (9 atoms, 324 k-points, 1,792-point k-mesh for the density of states): 56 to 58 s each on 16 vCPUs (AMD EPYC).", "Of these, the runs added for the analysis of the shells (methods run: r²SCAN) used 15 vCPU-minutes.", "Of these, the runs added for the analysis of the Fermi level (methods run: r²SCAN) used 15 vCPU-minutes.", "A calculation may also rest on runs that weren't added for it."]}}